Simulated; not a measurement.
{"material": "amorphous SiO₂/largely crystalline HfO₂ with an oxide layer of 50% Ce and 50% Gd, at 10.9×10¹⁴ cations/cm²", "family": "thinner and thicker dipole layers between amorphous silica and largely crystalline hafnia", "design": {"dopant": "Ce", "codopant": "Gd", "share": 50, "cations": 12}, "added_cations_1e14_per_cm2": {"Ce": 5.44, "Gd": 5.44}, "method": "Learned potentials made this structure. NEP89 quenched the two films, and PET-MAD relaxed them, and then, with every mass set to 25 u, melted the middle of the stack at 5000 K, held it at 3200 K for 4.5 ps, cooled it to 1400 K in 9 ps and then to 100 K, and relaxed it. r²SCAN in VASP at 420 eV (PAW, Γ point, dipole correction) then relaxed it for up to 12 steps, towards 0.12 eV/Å. Atoms tagged 0 stayed where the potentials put them, and those tagged 2 moved as one body. A threshold shift is the vacuum step of a blank, which is the same stack with a layer of HfO₂, less this stack's. The learned potential is poor for open 4f shells, so it melted Y in place of Gd, and only the DFT relaxation tells the two apart. There Gd is trivalent, with its 4f electrons held in the core, so their levels are left out of the gap. Our DFT code has no PAW file of Eu, Gd or Yb with 4f in the core, so VASP calculated these cells. The undoped ones are our DFT code's. The blank's layer has as many cations as this one. What HSE06 adds to the blank is taken from a blank with eight. No cell was tested for whether bonds still join the silica to the hafnia.", "check_against_measurements": "At this dose the method failed its check. With La, Al and Y, mean shifts from the blank were 0.37 V off, where predicting no shift gives 0.29, though the three came out in the measured order. From the stack with no layer, which wasn't the check's zero, they were 0.20 V off. The measured values were interpolated or scaled from other doses, and the other elements and quantities are unchecked at this one. No measured shift was compared for Ce. Measured with Gd alone, in other stacks: about −0.35 V from a cap of unknown dose, though +0.11 V without the gate's silicon overlayer (Caraveo-Frescas et al., Applied Physics Letters, 2012).", "limits": "There is no silicon channel, gate metal or fixed charge, and the layer was put at the interface by hand. The potentials have no explicit long-range electrostatics. PET-MAD's energies favour large dipoles more than r²SCAN's do, so it probably exaggerates differences between layers. The slab's free faces can set its gap. The melt's height is fixed by an assumed volume for each oxide, which the added thickness mostly repeats.", "note": "This is one small glass. Its step scatters from glass to glass by 0.6 to 1.2 V, depending on the layer, so only the mean of many is a prediction. A state's shares are of its weight inside VASP's PAW spheres, and another division would give other shares.", "zero_of_the_shifts": "The blank only adds HfO₂ to HfO₂, which should shift nothing, yet its vacuum step lies 0.41 ± 0.05 V from that of the stack with no layer, for an unknown cause. So the zero of these shifts is unsure by about that much, and those from the blank were mostly more negative than the measured ones.", "threshold_shift_of_all_cells_V": {"mean": -0.702, "standard_error": 0.07, "cells": 125, "mean_from_the_stack_with_no_layer": -0.285}, "r2SCAN": {"vacuum_step_hafnia_less_silica_eV": -0.974, "slab_gap_eV": 1.424, "highest_filled_state_shares": {"O": 0.92, "Si": 0.0, "Hf": 0.07, "Ce": 0.01, "Gd": 0.01}, "lowest_empty_state_shares": {"O": 0.02, "Si": 0.0, "Hf": 0.0, "Ce": 0.98, "Gd": 0.0}, "threshold_shift_V": -0.769, "largest_force_left_eV_per_angstrom": 0.131, "dopants": {"Ce": {"effective_coordination_number": 5.49, "oxygen_bond_angstrom": 2.268, "share_of_its_oxygens_on_Si": 0.3, "share_of_its_oxygens_on_Hf": 0.64}, "Gd": {"effective_coordination_number": 5.28, "oxygen_bond_angstrom": 2.298, "share_of_its_oxygens_on_Si": 0.48, "share_of_its_oxygens_on_Hf": 0.58}}, "Si_O_Si_bridges": 39, "oxygens_on_one_Si": 18, "O_O_bonds": 0}, "structure_from_the_learned_potentials": {"cell_angstrom": [10.5, 10.5, 31.0], "elements": "O O O O Si O O Si Si Si O O Si O O O O Si Si O O O O O Si Si O Si O O O O O Si Si Si O Si Si Si Si O O O O O O Si O O O O O O O O O O Si Si Si O O Si O O Si O O O Si O O O O O Hf O O Hf O O O O Hf O O O O O O O Hf O Hf O Hf O O Hf O O Hf Hf Hf Hf O Hf Hf O O Hf O O Hf O O O O O O Hf Hf O Hf O O O O O Hf Hf Hf O O Hf O Hf O O Hf O O O O O Ce O O Gd O O Ce Ce Ce Ce O Ce O O O O O O O O O Gd O O Gd O O Gd Gd Gd O", "tags": "101101000001100010010001011001010111111110001101100101011110111010010001211112222122122111112211122211121112211212122121211121121212222212211222111111111111111111111111111111111", "positions_angstrom": [[1.469, 6.487, 10.809], [8.428, 9.501, 7.523], [1.091, 2.632, 9.806], [9.44, 7.788, 15.39], [6.46, 1.243, 6.046], [7.04, 0.732, 16.815], [7.334, 5.438, 5.764], [0.918, 10.482, 6.561], [5.293, 10.36, 8.291], [8.407, 6.592, 6.222], [3.147, 2.494, 6.13], [8.701, 7.867, 12.036], [7.262, 8.19, 11.384], [2.041, 4.934, 6.1], [6.105, 4.55, 8.013], [6.341, 0.931, 7.639], [5.238, 0.112, 9.884], [0.314, 2.493, 8.373], [7.405, 8.448, 8.218], [1.85, 9.022, 10.284], [0.814, 1.424, 7.283], [8.409, 8.034, 5.391], [5.873, 8.886, 7.83], [4.674, 5.16, 10.262], [0.693, 5.272, 6.968], [5.453, 9.688, 13.556], [5.602, 1.826, 12.033], [3.574, 0.929, 6.175], [9.287, 2.164, 8.766], [5.339, 2.688, 9.614], [3.861, 0.274, 7.65], [3.802, 7.373, 11.454], [2.281, 0.068, 5.663], [0.527, 9.212, 9.326], [9.76, 9.34, 15.686], [0.542, 3.686, 14.054], [4.128, 1.368, 17.257], [0.334, 6.386, 9.628], [9.073, 1.186, 10.047], [7.422, 9.804, 17.461], [2.24, 7.82, 11.362], [7.872, 6.982, 7.714], [10.147, 10.115, 5.612], [5.003, 0.852, 5.377], [4.963, 8.616, 14.696], [10.17, 7.86, 9.431], [0.218, 3.897, 7.632], [5.905, 1.471, 10.511], [4.024, 10.038, 12.852], [9.927, 5.966, 6.196], [1.153, 6.205, 8.195], [6.582, 9.287, 12.432], [7.592, 0.254, 5.386], [2.835, 7.459, 16.169], [3.555, 4.084, 8.14], [7.522, 1.134, 10.445], [9.767, 2.827, 14.528], [9.707, 1.782, 11.475], [0.75, 2.432, 11.393], [6.264, 4.364, 6.382], [4.908, 6.158, 11.533], [10.017, 10.395, 9.81], [9.753, 5.455, 10.36], [4.898, 4.13, 9.054], [9.05, 9.672, 17.216], [6.743, 2.852, 5.932], [3.355, 4.049, 6.515], [0.572, 3.741, 12.37], [0.94, 9.397, 7.765], [4.732, 4.597, 5.826], [8.635, 9.6, 5.914], [7.46, 8.666, 9.836], [4.622, 9.538, 23.808], [6.124, 1.154, 20.873], [6.889, 8.374, 16.852], [6.235, 4.33, 20.813], [9.685, 4.341, 19.925], [7.391, 0.791, 25.568], [2.093, 9.536, 23.602], [0.851, 2.538, 25.19], [7.39, 7.794, 25.579], [0.869, 7.984, 21.814], [7.39, 4.286, 25.574], [4.947, 4.292, 25.616], [5.564, 1.894, 16.024], [4.947, 7.786, 25.619], [4.626, 2.54, 23.803], [0.667, 2.984, 20.225], [8.494, 0.9, 21.953], [8.661, 4.332, 21.866], [6.148, 3.26, 17.448], [7.933, 5.167, 13.173], [6.096, 2.538, 25.197], [9.869, 9.537, 23.811], [6.374, 4.734, 14.441], [2.89, 4.275, 22.005], [7.336, 2.606, 21.387], [4.949, 0.79, 25.619], [7.342, 6.046, 23.619], [6.094, 9.538, 25.2], [9.244, 9.503, 20.06], [3.462, 7.672, 21.992], [1.819, 8.635, 17.768], [0.845, 6.038, 25.193], [2.3, 2.423, 21.355], [2.378, 9.481, 21.482], [1.119, 0.525, 20.949], [3.508, 7.788, 24.088], [6.09, 6.039, 25.2], [10.32, 2.018, 17.441], [0.487, 5.745, 20.551], [8.755, 7.79, 24.101], [5.985, 0.546, 14.314], [7.34, 9.54, 23.615], [7.246, 6.019, 21.416], [4.624, 6.04, 23.8], [10.203, 4.292, 25.621], [0.888, 9.474, 15.935], [2.144, 7.791, 25.566], [7.748, 5.185, 15.972], [9.871, 6.042, 23.807], [2.173, 6.151, 21.514], [10.049, 7.663, 20.373], [3.308, 0.815, 22.062], [3.51, 4.289, 24.085], [8.547, 7.706, 21.939], [6.787, 9.879, 18.959], [2.097, 2.541, 23.602], [4.239, 9.563, 20.541], [2.144, 4.285, 25.559], [4.36, 7.669, 19.763], [3.512, 0.788, 24.085], [8.758, 4.29, 24.1], [10.204, 0.79, 25.619], [9.873, 2.542, 23.807], [0.849, 9.536, 25.192], [3.62, 2.523, 19.83], [8.761, 0.789, 24.097], [2.144, 0.786, 25.556], [6.078, 7.541, 20.887], [4.98, 7.603, 16.567], [2.094, 6.045, 23.606], [10.202, 7.786, 25.623], [7.346, 2.544, 23.613], [1.635, 0.086, 18.24], [9.562, 4.729, 17.929], [8.543, 3.252, 16.771], [6.333, 6.884, 11.31], [0.62, 5.269, 14.394], [2.031, 1.801, 16.694], [4.943, 5.352, 12.93], [8.503, 6.218, 19.817], [4.554, 4.282, 18.738], [9.664, 6.074, 12.566], [3.673, 1.734, 13.252], [7.283, 9.673, 21.22], [7.189, 2.85, 14.89], [10.256, 0.912, 19.363], [3.471, 5.828, 19.978], [5.073, 5.843, 15.594], [2.219, 8.176, 19.727], [8.487, 2.65, 19.678], [9.184, 10.403, 14.625], [2.975, 0.7, 14.964], [2.995, 4.023, 17.189], [1.913, 1.554, 12.028], [5.26, 6.478, 18.272], [8.767, 6.776, 17.152], [4.058, 8.833, 17.983], [1.94, 3.108, 14.659], [2.608, 9.05, 14.462], [0.095, 7.657, 18.301], [1.637, 8.098, 12.824], [8.188, 1.394, 13.578], [3.02, 5.036, 15.316], [4.752, 0.602, 19.209], [4.673, 3.296, 14.739]]}, "structure_after_r2SCAN": {"cell_angstrom": [10.5, 10.5, 31.0], "elements": "O O O O Si O O Si Si Si O O Si O O O O Si Si O O O O O Si Si O Si O O O O O Si Si Si O Si Si Si Si O O O O O O Si O O O O O O O O O O Si Si Si O O Si O O Si O O O Si O O O O O Hf O O Hf O O O O Hf O O O O O O O Hf O Hf O Hf O O Hf O O Hf Hf Hf Hf O Hf Hf O O Hf O O Hf O O O O O O Hf Hf O Hf O O O O O Hf Hf Hf O O Hf O Hf O O Hf O O O O O Ce O O Gd O O Ce Ce Ce Ce O Ce O O O O O O O O O Gd O O Gd O O Gd Gd Gd O", "tags": "101101000001100010010001011001010111111110001101100101011110111010010001211112222122122111112211122211121112211212122121211121121212222212211222111111111111111111111111111111111", "positions_angstrom": [[1.534, 6.363, 10.739], [8.428, 9.501, 7.523], [1.159, 2.599, 9.752], [9.667, 7.522, 14.99], [6.46, 1.243, 6.046], [7.541, 0.683, 16.52], [7.334, 5.438, 5.764], [0.918, 10.482, 6.561], [5.293, 10.36, 8.291], [8.407, 6.592, 6.222], [3.147, 2.494, 6.13], [8.82, 7.793, 11.951], [7.373, 8.118, 11.346], [2.041, 4.934, 6.1], [6.105, 4.55, 8.013], [6.341, 0.931, 7.639], [5.269, 0.121, 9.882], [0.314, 2.493, 8.373], [7.405, 8.448, 8.218], [1.915, 8.934, 10.225], [0.814, 1.424, 7.283], [8.409, 8.034, 5.391], [5.873, 8.886, 7.83], [4.706, 5.17, 10.263], [0.693, 5.272, 6.968], [5.629, 9.597, 13.379], [5.74, 1.82, 12.021], [3.574, 0.929, 6.175], [9.287, 2.164, 8.766], [5.351, 2.692, 9.629], [3.861, 0.274, 7.65], [3.792, 7.305, 11.547], [2.281, 0.068, 5.663], [0.56, 9.164, 9.318], [10.043, 9.066, 15.346], [0.745, 3.587, 13.929], [4.484, 1.064, 16.93], [0.328, 6.324, 9.623], [9.12, 1.151, 10.014], [7.772, 9.685, 17.101], [2.238, 7.713, 11.286], [7.872, 6.982, 7.714], [10.147, 10.115, 5.612], [5.003, 0.852, 5.377], [5.184, 8.396, 14.379], [10.197, 7.822, 9.466], [0.218, 3.897, 7.632], [5.976, 1.469, 10.486], [4.22, 9.976, 12.658], [9.927, 5.966, 6.196], [1.153, 6.205, 8.195], [6.83, 9.344, 12.312], [7.592, 0.254, 5.386], [3.158, 7.26, 15.871], [3.555, 4.084, 8.14], [7.582, 1.08, 10.427], [10.002, 2.68, 14.393], [9.782, 1.768, 11.422], [0.849, 2.361, 11.33], [6.264, 4.364, 6.382], [4.933, 6.112, 11.575], [10.072, 10.364, 9.816], [9.773, 5.398, 10.371], [4.898, 4.13, 9.054], [9.365, 9.358, 16.875], [6.743, 2.852, 5.932], [3.355, 4.049, 6.515], [0.77, 3.695, 12.265], [0.94, 9.397, 7.765], [4.732, 4.597, 5.826], [8.635, 9.6, 5.914], [7.489, 8.615, 9.816], [5.182, 9.456, 23.393], [6.668, 1.059, 20.576], [7.123, 8.368, 16.392], [6.744, 4.248, 20.48], [10.198, 4.245, 19.567], [7.951, 0.71, 25.153], [2.653, 9.454, 23.187], [1.411, 2.456, 24.775], [7.951, 7.712, 25.165], [1.35, 7.864, 21.508], [7.95, 4.205, 25.159], [5.508, 4.21, 25.202], [5.896, 1.734, 15.797], [5.507, 7.704, 25.204], [5.186, 2.458, 23.388], [1.138, 2.868, 19.872], [9.074, 0.837, 21.51], [9.183, 4.246, 21.478], [6.476, 3.01, 17.313], [8.065, 5.164, 13.081], [6.656, 2.457, 24.782], [10.429, 9.456, 23.396], [6.637, 4.563, 14.302], [3.406, 4.201, 21.598], [7.851, 2.537, 21.03], [5.509, 0.709, 25.204], [7.902, 5.965, 23.204], [6.654, 9.456, 24.785], [9.707, 9.353, 19.697], [3.972, 7.587, 21.592], [2.183, 8.475, 17.462], [1.406, 5.957, 24.778], [2.778, 2.351, 21.01], [2.825, 9.394, 21.113], [1.59, 0.453, 20.683], [4.068, 7.707, 23.673], [6.65, 5.958, 24.785], [10.654, 1.855, 17.18], [0.991, 5.636, 20.177], [9.315, 7.708, 23.686], [6.145, 0.384, 14.23], [7.9, 9.458, 23.2], [7.747, 5.935, 21.049], [5.185, 5.959, 23.385], [10.763, 4.21, 25.206], [1.147, 9.143, 15.668], [2.704, 7.71, 25.151], [8.009, 4.953, 15.832], [10.431, 5.96, 23.392], [2.662, 6.081, 21.139], [10.576, 7.529, 20.02], [3.84, 0.752, 21.64], [4.071, 4.208, 23.67], [9.066, 7.597, 21.55], [7.188, 9.728, 18.62], [2.658, 2.459, 23.187], [4.647, 9.467, 20.152], [2.704, 4.204, 25.144], [4.842, 7.598, 19.446], [4.073, 0.707, 23.67], [9.319, 4.209, 23.685], [10.764, 0.708, 25.204], [10.433, 2.46, 23.392], [1.409, 9.454, 24.777], [4.042, 2.488, 19.453], [9.321, 0.708, 23.682], [2.704, 0.705, 25.141], [6.582, 7.461, 20.555], [5.305, 7.481, 16.269], [2.655, 5.963, 23.191], [10.762, 7.705, 25.209], [7.906, 2.463, 23.198], [1.937, -0.094, 17.956], [10.033, 4.575, 17.584], [8.889, 3.034, 16.569], [6.336, 6.896, 11.414], [0.781, 5.157, 14.324], [2.394, 1.749, 16.532], [4.928, 5.247, 12.943], [8.992, 6.11, 19.446], [5.013, 4.277, 18.397], [9.871, 6.13, 12.64], [3.766, 1.65, 13.125], [7.802, 9.554, 20.858], [7.438, 2.706, 14.653], [10.657, 0.805, 19.147], [3.941, 5.782, 19.593], [5.406, 5.632, 15.516], [2.591, 8.035, 19.426], [8.952, 2.589, 19.298], [9.49, 10.165, 14.313], [3.031, 0.539, 14.748], [3.364, 3.916, 16.97], [1.962, 1.4, 11.928], [5.83, 6.453, 18.005], [9.074, 6.592, 16.938], [4.374, 8.635, 17.654], [2.176, 3.03, 14.469], [2.822, 8.864, 14.19], [0.505, 7.463, 17.964], [1.523, 7.971, 12.708], [8.372, 1.169, 13.36], [3.307, 4.98, 15.072], [5.201, 0.609, 18.969], [4.896, 3.092, 14.62]]}, "run_times": ["melt and quench of 2 cells with the learned potential PET-MAD, 64 runs (177 atoms): 2,506 to 5,642 s each on 4 vCPUs (AMD EPYC, Intel Xeon).", "r²SCAN relaxation in VASP, 128 runs (177 atoms): 2,319 to 20,330 s each on 16 vCPUs (AMD EPYC, Intel Xeon).", "HSE06 single point in VASP, 4 runs (177 atoms): 1,984 to 5,320 s each on 16 vCPUs (AMD EPYC)."]}